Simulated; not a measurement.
{"material": "amorphous La₀.₇P₀.₃O₁.₈ on GaN", "family": "amorphous insulators on GaN and silicon carbide", "design": {"channel": "GaN", "host": "La", "guest": "P", "share": 0.3, "nitrogen": 0}, "what": "one cell of amorphous La₀.₇P₀.₃O₁.₈", "formula": "La24O61P10", "method": "Quenched from the melt with the learned potential PET-MAD, which also gave the vibrations, and relaxed with its cell in r²SCAN (our DFT code). The gap with vibrations is from one snapshot, so its difference from the gap at rest is noisy. A gap is at Γ. It passes over one filled level for every 20 anions, and up to as many empty ones that are spread over fewer than ten atoms. The optical permittivity is from r²SCAN in VASP.", "check_against_measurements": {"summary": "Barriers for holes were compared with 18 photoemission values from three groups, mostly of simple oxides on GaN. A change of insulator within one group's values was 0.63 eV off, against 1.03 eV for predicting no change, but among the metal oxides alone it was hardly better than predicting no change. Barriers for electrons failed the same check (1.6 eV off, no better than no change), and oxynitrides, the interface's own dipole and the other properties are unchecked.", "properties": {"barrier for holes": {"bar": "missed, with an error in a change of 0.63 eV, where 0.5 was allowed and predicting no change gives 1.03", "least_change_taken_as_resolved": "0.65 eV"}}, "failed": {"barrier for electrons": "an error in a change of 1.63 eV, against a bar of 0.50 and 1.60 for predicting no change"}}, "known_limit": "Against 12 measured cases on GaN and SiC, ten of this method's conduction edges were within about 0.8 eV, as often high as low. MgO's was about 3 eV too low, and that of an oxide of Al and Ti 1.5 eV too high. So a change in the barrier for electrons between insulators was no better than predicting none.", "caveats": ["By our own rule, a cell is partly crystallised if its cations' strongest Bragg peak is over half a perfect crystal's. Glassy ones have 0.15 to 0.4 of it, and some lie between.", "The hybrid's gaps of these glasses can miss those of real films by about 2 eV either way. Silica's is 9.9 eV against a measured 8.9 (Afanas'ev and Stesmans, 2000), and MgO's barriers on GaN are 2.3 eV for holes and 0.1 for electrons, against a measured 1.2 and 2.8 (Supardan and colleagues, 2019)."], "quench_ps": 14.4, "partly_crystallised": false, "density_g_cm3": 5.157, "optical_permittivity_zz": 3.478, "gap_ev": {"r2scan": 4.132, "hse06": 5.183, "dielectric_dependent_pbe0": 6.247, "dielectric_dependent_pbe0_with_vibrations": 6.158}, "cations": {"La": {"anions_around": 7.083, "median_bond_angstrom": 2.539}, "P": {"anions_around": 4.0, "median_bond_angstrom": 1.545}}, "largest_force_left_ev_angstrom": 0.041, "structure_from_learned_potential": {"lattice_angstrom": [[11.405, 0.0, 0.0], [0.0, 11.405, 0.0], [0.0, 0.0, 11.405]], "sites_fractional": [["La", 0.3963, 0.1239, 0.2862], ["O", 0.7713, 0.3462, 0.3278], ["La", 0.9196, 0.2874, 0.1734], ["La", 0.1357, 0.0177, 0.0707], ["O", 0.0171, 0.2534, 0.7026], ["La", 0.7133, 0.5372, 0.9331], ["La", 0.9876, 0.4353, 0.7924], ["O", 0.7421, 0.2033, 0.1523], ["O", 0.9674, 0.0115, 0.7541], ["O", 0.1126, 0.2024, 0.9908], ["O", 0.3105, 0.2484, 0.6433], ["O", 0.5003, 0.1411, 0.071], ["O", 0.2837, 0.6965, 0.7014], ["La", 0.6619, 0.9682, 0.7939], ["O", 0.5411, 0.9787, 0.2654], ["La", 0.708, 0.6793, 0.2274], ["O", 0.3707, 0.5917, 0.2325], ["La", 0.5796, 0.3374, 0.158], ["O", 0.2052, 0.1918, 0.3756], ["O", 0.3188, 0.0703, 0.9632], ["O", 0.016, 0.2978, 0.3806], ["P", 0.0719, 0.1734, 0.3741], ["O", 0.1052, 0.5602, 0.3598], ["P", 0.8891, 0.8227, 0.9917], ["La", 0.8996, 0.4991, 0.4314], ["O", 0.8763, 0.554, 0.2344], ["O", 0.2696, 0.9809, 0.2153], ["P", 0.357, 0.6408, 0.1106], ["O", 0.8373, 0.8419, 0.8687], ["O", 0.0524, 0.8018, 0.7104], ["O", 0.5758, 0.2499, 0.3671], ["P", 0.771, 0.2605, 0.907], ["O", 0.819, 0.9247, 0.5636], ["O", 0.578, 0.7024, 0.9053], ["La", 0.8636, 0.1501, 0.6194], ["O", 0.3863, 0.8056, 0.9025], ["O", 0.2075, 0.3912, 0.7741], ["O", 0.6517, 0.315, 0.9439], ["O", 0.3641, 0.321, 0.1973], ["La", 0.6312, 0.9616, 0.4681], ["O", 0.5071, 0.1007, 0.8488], ["O", 0.0324, 0.1185, 0.2537], ["La", 0.1471, 0.6518, 0.5421], ["O", 0.979, 0.5414, 0.6197], ["O", 0.1099, 0.5324, 0.9564], ["La", 0.3734, 0.8332, 0.3124], ["O", 0.4805, 0.5874, 0.5045], ["O", 0.6332, 0.523, 0.1221], ["P", 0.2873, 0.38, 0.6631], ["O", 0.9009, 0.9388, 0.0606], ["O", 0.4195, 0.9854, 0.4596], ["O", 0.1357, 0.9284, 0.8682], ["La", 0.1884, 0.705, 0.8821], ["O", 0.5756, 0.7525, 0.3969], ["O", 0.2545, 0.8033, 0.4649], ["O", 0.4671, 0.7345, 0.0975], ["O", 0.0255, 0.0935, 0.4706], ["La", 0.856, 0.7205, 0.6699], ["O", 0.4051, 0.4368, 0.6913], ["La", 0.2384, 0.3718, 0.0174], ["O", 0.7732, 0.1284, 0.9189], ["O", 0.2468, 0.7191, 0.1059], ["O", 0.7132, 0.3173, 0.5356], ["O", 0.23, 0.4409, 0.5572], ["La", 0.5681, 0.2967, 0.723], ["P", 0.4318, 0.1425, 0.9537], ["O", 0.7723, 0.8866, 0.2976], ["La", 0.3479, 0.9029, 0.6235], ["P", 0.072, 0.9306, 0.7476], ["O", 0.8672, 0.5928, 0.826], ["La", 0.6959, 0.0139, 0.1392], ["O", 0.161, 0.9889, 0.6631], ["La", 0.0469, 0.6033, 0.153], ["La", 0.2372, 0.4089, 0.3388], ["O", 0.9397, 0.7164, 0.4707], ["O", 0.3621, 0.5603, 0.0054], ["La", 0.9343, 0.9018, 0.403], ["O", 0.6608, 0.1058, 0.6552], ["O", 0.0124, 0.765, 0.9956], ["O", 0.6104, 0.4881, 0.7722], ["O", 0.6647, 0.6715, 0.5867], ["O", 0.5405, 0.8648, 0.6677], ["O", 0.8671, 0.3342, 0.9712], ["P", 0.7036, 0.2634, 0.4118], ["O", 0.3981, 0.27, 0.9192], ["O", 0.6817, 0.5629, 0.4006], ["O", 0.8053, 0.7364, 0.056], ["La", 0.4856, 0.6322, 0.7164], ["P", 0.4997, 0.7905, 0.9686], ["La", 0.1679, 0.1695, 0.7867], ["O", 0.7858, 0.2965, 0.7763], ["O", 0.5695, 0.8993, 0.9959], ["O", 0.7624, 0.1403, 0.4149], ["O", 0.1114, 0.4087, 0.1718], ["P", 0.5984, 0.6402, 0.4731]]}, "structure_after_r2scan": {"lattice_angstrom": [[11.523, -0.053, -0.393], [-0.053, 11.368, 0.096], [-0.393, 0.096, 11.368]], "sites_fractional": [["La", 0.3885, 0.1224, 0.2847], ["O", 0.7818, 0.3324, 0.3714], ["La", 0.8942, 0.3157, 0.182], ["La", 0.1172, 0.0301, 0.0548], ["O", 0.0024, 0.2594, 0.6775], ["La", 0.7212, 0.5423, 0.9282], ["La", 0.9846, 0.4304, 0.7935], ["O", 0.7226, 0.2286, 0.1582], ["O", 0.9749, 0.0089, 0.7578], ["O", 0.0945, 0.209, 0.9481], ["O", 0.3205, 0.2597, 0.6499], ["O", 0.4989, 0.1297, 0.069], ["O", 0.2859, 0.7107, 0.7119], ["La", 0.6467, 0.9661, 0.8213], ["O", 0.5277, 0.9694, 0.2689], ["La", 0.7197, 0.6727, 0.2282], ["O", 0.393, 0.5546, 0.2416], ["La", 0.5512, 0.3463, 0.1277], ["O", 0.2033, 0.1844, 0.3786], ["O", 0.3026, 0.1147, 0.955], ["O", 0.0319, 0.3124, 0.3724], ["P", 0.07, 0.1816, 0.3639], ["O", 0.1225, 0.5695, 0.352], ["P", 0.8989, 0.83, 0.0069], ["La", 0.9244, 0.491, 0.4335], ["O", 0.8883, 0.5266, 0.2315], ["O", 0.2552, 0.9795, 0.2009], ["P", 0.3718, 0.6156, 0.1242], ["O", 0.8288, 0.8429, 0.8881], ["O", 0.0461, 0.7919, 0.7312], ["O", 0.5648, 0.2679, 0.3361], ["P", 0.7668, 0.2599, 0.9048], ["O", 0.8359, 0.9194, 0.5501], ["O", 0.5659, 0.6949, 0.9144], ["La", 0.8506, 0.1354, 0.6136], ["O", 0.3915, 0.8206, 0.9406], ["O", 0.2005, 0.3863, 0.7702], ["O", 0.6508, 0.3218, 0.9273], ["O", 0.3444, 0.306, 0.1873], ["La", 0.6292, 0.9356, 0.4807], ["O", 0.4883, 0.11, 0.8444], ["O", 0.0263, 0.1388, 0.2381], ["La", 0.1559, 0.66, 0.5421], ["O", 0.9871, 0.5445, 0.6226], ["O", 0.1101, 0.5425, 0.9476], ["La", 0.3721, 0.8311, 0.2998], ["O", 0.5149, 0.5583, 0.5107], ["O", 0.6506, 0.5197, 0.1171], ["P", 0.2852, 0.3884, 0.6693], ["O", 0.895, 0.9407, 0.0833], ["O", 0.4233, 0.9957, 0.4608], ["O", 0.1654, 0.9406, 0.8451], ["La", 0.2018, 0.7152, 0.8903], ["O", 0.5662, 0.7272, 0.3745], ["O", 0.2809, 0.7954, 0.4662], ["O", 0.482, 0.7099, 0.1174], ["O", 0.0101, 0.106, 0.4541], ["La", 0.8628, 0.7146, 0.6546], ["O", 0.3949, 0.4554, 0.7116], ["La", 0.228, 0.3612, 0.0091], ["O", 0.765, 0.1299, 0.9368], ["O", 0.2649, 0.6967, 0.1243], ["O", 0.6653, 0.2829, 0.5406], ["O", 0.2301, 0.4476, 0.5569], ["La", 0.5592, 0.3175, 0.7182], ["P", 0.4283, 0.158, 0.9511], ["O", 0.7639, 0.8749, 0.2978], ["La", 0.3412, 0.9255, 0.6178], ["P", 0.0735, 0.9244, 0.7396], ["O", 0.8649, 0.5887, 0.8146], ["La", 0.6853, 0.0285, 0.1655], ["O", 0.1326, 0.9649, 0.628], ["La", 0.0511, 0.6042, 0.1454], ["La", 0.2394, 0.4084, 0.3335], ["O", 0.9611, 0.7198, 0.4638], ["O", 0.3692, 0.5429, 0.0144], ["La", 0.9382, 0.9057, 0.3933], ["O", 0.672, 0.0585, 0.6579], ["O", 0.0326, 0.8061, 0.0013], ["O", 0.6166, 0.502, 0.7592], ["O", 0.6566, 0.7147, 0.5781], ["O", 0.5194, 0.8615, 0.6892], ["O", 0.8622, 0.3405, 0.9679], ["P", 0.6808, 0.2544, 0.4112], ["O", 0.423, 0.2945, 0.9375], ["O", 0.7186, 0.5776, 0.4262], ["O", 0.8521, 0.7186, 0.0728], ["La", 0.4854, 0.6497, 0.7063], ["P", 0.5068, 0.7798, 0.994], ["La", 0.1541, 0.1682, 0.7603], ["O", 0.781, 0.2791, 0.7715], ["O", 0.5953, 0.8736, 0.0326], ["O", 0.7213, 0.1233, 0.4058], ["O", 0.1141, 0.4137, 0.1619], ["P", 0.6111, 0.6377, 0.4721]]}, "run_times": ["r²SCAN and HSE06 on the channel's crystal in our DFT code (4 atoms): 11 s on 16 vCPUs (Intel Xeon).", "melt, quench and vibrations of the glass with PET-MAD, 6 runs (95 atoms): 1,522 to 2,296 s each on 4 vCPUs (AMD EPYC).", "r²SCAN relaxation of the glass in our DFT code, 6 runs (95 atoms): 286 to 818 s each on 16 vCPUs (AMD EPYC).", "levels of the glass in our DFT code, once with HSE06 and twice with dielectric-dependent PBE0, 6 runs (95 atoms): 222 to 416 s each on 16 vCPUs (AMD EPYC, Intel Xeon).", "melt and quench of the insulator on the channel with PET-MAD, 10 runs (278 atoms): 1,310 to 2,300 s each on 16 vCPUs (AMD EPYC).", "r²SCAN relaxation of the stack in our DFT code, 10 runs (368 atoms): 522 to 1,281 s each on 16 vCPUs (Intel Xeon)."]}